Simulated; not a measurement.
{"fragment": "N", "formula": "N", "covered_by": "I*, 3 in the cell, or 3.3 a nm²", "face": "CoAl(110)", "about": "Part of a network of reactions for the thermal atomic layer deposition of CoAl on itself. The slab was cut from the crystal at rev-vdW-DF2's lattice (a = 2.839 Å), and is 6.2 Å thick, with its lowest 50% of atoms held and Al and Co outermost. It's the face that NiAl and RhAl have lowest in rev-vdW-DF2, and its surface energy is 5% above that of CoAl's own lowest, (210), at the middle of the film's range of chemical potentials. In rev-vdW-DF2's tests of this slab with Cl, CO and an adatom, a finer k-mesh than the energies' moved an energy of adsorption by up to 0.02 eV (0.8%), a wider cell (where the site was the same) by 0.006 eV (0.3%), and more held layers by 0.04 eV (1.9%), where the percentages are of those energies' mean size. The clean slab has no moment in rev-vdW-DF2, but r²SCAN+rVV10 has a magnetic state that is 41 meV an atom lower, which isn't used.", "method": "Plane-wave PAW DFT in our DFT code. rev-vdW-DF2 made the structures and vibrations, from starts that learned potentials proposed, and r²SCAN+rVV10, optB88-vdW and RPBE are single points on those structures. optB88-vdW is close kin to rev-vdW-DF2, so their agreement shows little. RPBE has no dispersion, so it binds large fragments too weakly, to the slab and to each other. A star marks what is adsorbed. Energies are electronic, with no zero-point energy unless they say so. PET-MAD ran with D3 dispersion. The slab is Al32Co32, with its lowest 32 atoms held, in a cell of 0.91 nm² by 22.5 Å, with a dipole correction. Its k-mesh is 2×2 shifted for structures and 3×3 shifted for energies, which are extrapolated from a Gaussian smearing of 0.2 eV. Each energy had a search for lower electronic states. rev-vdW-DF2's also tested for a magnet, and the other methods have spin only where it found one. In a bond or a structure the slab's atoms are marked (s) and the layer's (l), and z is from the slab's highest atom under the layer alone. Atoms count as bonded within 1.22 times the sum of their covalent radii plus 0.1 Å, and hollows of different stacking aren't told apart. Wavenumbers are with the slab held still, so by the reduced mass the stretch of a bond to one of its atoms is too low, by up to about half where that atom is much the lighter. The layer is held still too, so the stretch of a heavy atom's bond to one of its light atoms can be several times too low. The layer's copies are spectators, and whatever the equation names is added to them. Every structure has that same count, which stay whole on the slab but are arranged anew, and its energy is taken against the layer alone, as its own search arranged it, which needn't be the lowest way. What is added can squeeze the spectators into the rest of a small cell, which can cost more than on a wide face at this coverage. Only a metal atom that is added, bare or in a complex, may bond to spectators, and not if one of its ligands is their like. Any other bond to one counts as another species, and so as another step. Whether such a layer would form, or last at a process's temperature, isn't tested here.", "the_layer_alone_in_rev-vdW-DF2": {"copies_by_their_bonds": {"I to 2 Al and 2 Co": 3}}, "known_errors": ["Against 9 binding energies of H, O and small molecules on Ru, Rh and Ir, derived from measurements, the mean absolute error was 0.33 eV (29% of the mean size) in rev-vdW-DF2, 0.49 (43%) in r²SCAN+rVV10, 0.33 (29%) in optB88-vdW and 0.29 (25%) in RPBE. In rev-vdW-DF2, all of them were too strong. RPBE's error is mostly that of NH₃ and two alkanes, which it binds too weakly or not at all. In rev-vdW-DF2, 7 differences between them of over 0.2 eV (0.61 on average) were 25% off, and 100% had the right sign. So rev-vdW-DF2 missed our pass mark (0.2 eV and 25%, with differences under 50% off and 85% right in sign). Trends between faces are barely tested. No measured case had a halogen, a precursor or a large ligand, or was on Mo or a compound.", "That check is of clean faces. Among spectators only two values were checked, water's binding among O on Ru and CO's barrier to burning among O on Rh (with 0.44 of a layer, against the measured 0.5), and the mean absolute error was 0.18 eV (20% of the mean size) in rev-vdW-DF2, 0.33 (37%) in r²SCAN+rVV10, 0.18 (21%) in optB88-vdW and 0.27 (30%) in RPBE. These are too few for a pass.", "A lower arrangement may exist. A fragment that is no step's reactant has seldom had such a start.", "Of 161 random states and tops on covered faces, a search twice as long from another seed found one lower by over 0.1 eV for 29 (18%), by 1.12 eV at most, and only a higher one for 25. It found one for 1 of the 2 that had none.", "In 14 random cases with no spin in the narrower cells, VASP's r²SCAN+rVV10 gave the saddles' heights over their two ends within 0.008 eV of this program's on average (1.0% of their mean size), and 0.04 eV at worst."], "search": "The learned potential PET-MAD relaxed 72 starts, and then 32 changes to the lowest. Another learned potential relaxed the lowest again. DFT relaxed 5 of the proposed structures.", "reaction": "NH3(g) → N* + 1.5 H2(g)", "its_energy_eV": {"covered": {"rev-vdW-DF2": 0.19, "r²SCAN+rVV10": 0.15, "optB88-vdW": 0.17, "RPBE": 0.74, "range": "0.59 eV, 189% of their mean size (0.04 eV without RPBE)", "signs": "agree"}, "clean": {"rev-vdW-DF2": 0.05, "r²SCAN+rVV10": 0.02, "optB88-vdW": 0.01, "RPBE": 0.61}}, "rise_from_the_clean_face_eV": {"rev-vdW-DF2": 0.14, "r²SCAN+rVV10": 0.13, "optB88-vdW": 0.16, "RPBE": 0.13, "range": "0.03 eV, 21% of their mean size (0.03 eV without RPBE)", "signs": "agree"}, "in_rev-vdW-DF2": {"bonded": "N to 3 Al and 2 Co", "bonded_on_the_clean_face": "N to 3 Al and 2 Co", "bonds_to_the_slab_Å": {"N1–Co(s)": [1.75, 1.75], "N1–Al(s)": [2.04, 2.04, 2.49]}, "bader_charge_e": -1.63, "work_function_eV": {"the_layer_alone": 4.6, "with_it": 4.51}, "wavenumbers_cm-1": "363 423 785", "to_the_nearest_spectators_Å": ["N1–I(l) 5.21", "N1–I(l) 5.21", "N1–I(l) 5.92"], "structure_Å": "N1 0.00 0.00 0.40; Al(s) 0.00 0.00 -2.09; Al(s) -1.62 1.15 -0.04; Al(s) 1.62 -1.15 -0.04; Co(s) 0.96 1.36 -0.13; Co(s) -0.96 -1.36 -0.13; I(l) 4.92 0.00 2.12; I(l) 1.64 -4.64 2.12; I(l) 3.28 4.64 2.07"}, "run_times": ["a search for a fragment's layers with the learned potential PET-MAD (74 atoms): 1,195 s on 16 vCPUs (AMD EPYC).", "anneals by molecular dynamics, and relaxations with a learned potential, and not DFT (67 atoms): 94 s on one shared H100.", "relaxations with a learned potential, and not DFT, 2 runs (67 to 68 atoms): 1 to 2 s each on one shared H100.", "rev-vdW-DF2 relaxation of a slab in our DFT code, 9 runs (67 to 68 atoms): 39 to 121 s each on 16 vCPUs (AMD EPYC, Intel Xeon).", "rev-vdW-DF2 single point on a slab in our DFT code, with a search for lower electronic states, 3 runs (67 to 68 atoms): 28 to 292 s each on 16 vCPUs (AMD EPYC, Intel Xeon).", "a search for a fragment's poses with the learned potential PET-MAD (65 atoms): 56 s on 16 vCPUs (AMD EPYC).", "a search for a fragment's poses among spectators with the learned potential PET-MAD (68 atoms): 190 s on 16 vCPUs (Intel Xeon).", "r²SCAN+rVV10 single point on a slab in our DFT code, with a search for lower electronic states, 2 runs (67 to 68 atoms): 77 to 112 s each on 16 vCPUs (AMD EPYC).", "optB88-vdW single point on a slab in our DFT code, with a search for lower electronic states, 2 runs (67 to 68 atoms): 41 to 74 s each on 16 vCPUs (AMD EPYC, Intel Xeon).", "RPBE single point on a slab in our DFT code, with a search for lower electronic states, 2 runs (67 to 68 atoms): 31 to 38 s each on 16 vCPUs (AMD EPYC, Intel Xeon).", "rev-vdW-DF2 force constants of an adsorbate by finite differences in our DFT code (68 atoms): 50 s on 16 vCPUs (AMD EPYC)."]}